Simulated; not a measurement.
{"formula": "TaNb2Mn8Al", "space_group": "P3m1", "property": "magnetic ground state among collinear orders", "method": {"name": "r²SCAN", "program": "dft", "known_error": "On metals of V to Ni other than oxides and halides in our tests, it told rightly whether a magnet has a net moment or is an antiferromagnet in 82 of 96, made strong magnets' net moments 14% too large on average, and gave moments to 13 of 22 that have no magnetic order. Its competing phases and elements may have used any of our builds. Put on one zero, their energies agreed within 0.13 meV per atom in nine of ten, but about one magnetic run in fifty ended in another state."}, "notes": ["The moments are spins alone, and a site's is that within a sphere whose radius is about 0.4 of its atom's shortest bond.", "A label such as Nb1 counts that element's sites, in the structure's order.", "The values with spin–orbit coupling rest on a further run, with no atom moved and the spins started along c. All the others leave it out.", "Plain r²SCAN's moments in the antiferromagnetic metals that we tested were about right where the measured ones are large, but 1 to 2 μB too high where those are about 2 μB or less. Plain r²SCAN also gives moments, small or large, to many metals that have no magnetic order."], "caution": "Some of these results are doubtful; see the notes after them.", "values": {"magnetic_order": "antiferromagnetic", "kind_of_order_is_decided_in_this_method": true, "net_moment_μB_per_formula_unit": 0.0, "site_moments_μB": {"Ta": [0.04, -0.04], "Nb1": [0.15, -0.15], "Nb2": [0.24, -0.24], "Mn1": [2.73, -2.73], "Mn2": [2.72, -2.72], "Mn3": [2.78, -2.78, 2.71, -2.71], "Mn4": [2.8, -2.8, 2.73, -2.73]}, "with_spin_orbit": {"sizes_of_spin_moments_μB": {"Nb": 0.2, "Mn": 2.74}}, "without_it_on_the_same_k_points": {"sizes_of_spin_moments_μB": {"Nb": 0.2, "Mn": 2.74}}, "list_of_orders": [{"order": "the ground state's order (spins opposed in 2/3 of the Mn4–Mn4 pairs at 2.40 Å, all of the Mn1–Mn4 pairs at 2.46 Å, all of the Mn2–Mn3 pairs at 2.46 Å and all of the Mn1–Mn3 pairs at 2.48 Å)", "energy_meV_per_magnetic_atom": -126}, {"order": "spins opposed in 2/3 of the Mn4–Mn4 pairs at 2.40 Å, all of the Mn1–Mn4 pairs at 2.46 Å, all of the Mn2–Mn3 pairs at 2.46 Å and none of the Mn1–Mn3 pairs at 2.48 Å", "energy_meV_per_magnetic_atom": -92}, {"order": "spins opposed in none of the Mn4–Mn4 pairs at 2.40 Å, all of the Mn1–Mn4 pairs at 2.46 Å, all of the Mn2–Mn3 pairs at 2.46 Å and all of the Mn1–Mn3 pairs at 2.48 Å", "energy_meV_per_magnetic_atom": -33}, {"order": "spins opposed in none of the Mn4–Mn4 pairs at 2.40 Å, all of the Mn1–Mn4 pairs at 2.46 Å, none of the Mn2–Mn3 pairs at 2.46 Å and all of the Mn1–Mn3 pairs at 2.48 Å", "energy_meV_per_magnetic_atom": 0}]}, "structure": {"cell": {"a": 4.971, "c": 7.929}, "sites": [["Ta", "1a", 0, 0, 0], ["Nb", "1a", 0, 0, 0.3578], ["Nb", "1b", "1/3", "2/3", 0.8548], ["Mn", "1c", "2/3", "1/3", 0.4292], ["Mn", "1c", "2/3", "1/3", 0.9298], ["Mn", "3d", 0.4952, 0.5048, 0.1786], ["Mn", "3d", 0.8387, 0.1613, 0.6763], ["Al", "1b", "1/3", "2/3", 0.4904]], "relaxed_in": "r²SCAN", "starting_structure": "a calculated one, made by putting other elements into a structure from the Materials Project or the Crystallography Open Database and relaxing it with the learned potential PET-OMat"}, "ground_state": {"method": "r²SCAN", "program": "dft", "energy_above_hull_meV_per_atom": 31}, "notes_on_the_results": {"notes": ["By their coarse meshes of k-points, the list's energies can be several meV off.", "Spins are opposed in 2/3 of the Mn4–Mn4 pairs at 2.40 Å and in 2/3 of the Mn3–Mn3 pairs at 2.41 Å.", "This is the lowest state found from 69 collinear starts. The list's distances and energies, per Mn, are from rougher runs with fewer k-points, on one structure close to the final one. With the two compared states relaxed and with the full k-points, this state lies 107 meV per Mn below the state that parallel spins led to. Some spins of a parallel start turned over by themselves, so there is no relaxed parallel state to compare with. The list leaves out further states, from −30 up.", "By our own fit to the orders' energies, the couplings compete. So a non-collinear order, which this search leaves out, may be lower.", "In its magnetic order, a distortion strains the crystal by up to 1.3% and shifts atoms by up to 0.09 Å, which is averaged out in the structure that is given."]}}